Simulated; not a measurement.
{"property": "adsorption energy", "adsorbate": "CoCp(CO)2", "adsorbate_name": "dicarbonyl(cyclopentadienyl)cobalt", "adsorbate_formula": "C7H5CoO2", "surface": "bare hexagonal La₂O₃(0001)", "series": ["Adsorption of CoCp(CO)2 on bare oxides, changing the oxide"], "definition": "The energy of the slab with one adsorbate, less those of the relaxed clean slab and the free adsorbate, so that a negative one means binding. It has no zero-point, thermal or spin–orbit term.", "method": "Plane-wave PAW DFT, with a dipole correction and Gaussian smearing of 0.01 eV, extrapolated to none. r²SCAN+rVV10 relaxed the slabs at a cutoff of 570 eV with the Γ point. rev-vdW-DF2, RPBE-D3, HSE06-D3 and ωB97M-V are self-consistent single points on those structures, at 510 eV (570 for ωB97M-V). D3 is the dftd3 library's, with zero damping for RPBE and Becke–Johnson damping for HSE06. The free adsorbate is in a box, at Γ, relaxed from a conformer that the learned potential OrbMol chose. The DFT code's cutoffs are the middle of a smooth edge, and its single points have its search for lower electronic states. The slab's runs have no spin, and that with the adsorbate was tested for a magnetic state.", "slab": "The slab was cut from the bulk crystal, with 2 layers of five planes, of which the lowest is held. Its back is bare and relaxed. Its cell has 54 O and 36 La, and one adsorbate on one side, which is 0.83 per nm².", "search": "The learned potential PET-MAD with D3 and another learned potential proposed poses from 240 starts and 48 further moves. DFT took a few steps in 14 trials, and went on to relax 4. The search was for the whole molecule, and didn't look for its reactions, whose products may lie much lower. A further search with PET-MAD, from 80 more starts, let the molecule's ligands slip on its metal, and DFT's trials include its best whole poses. Starts were put in contact, so a barrier may lie between the gas and a structure here.", "known_errors": "Against 25 measured energies of small molecules on bare MgO, TiO₂ and ZnO, r²SCAN+rVV10 passed our check. It missed them by 0.12 eV on average (20% of their mean), always binding too strongly, and changes between like cases by 0.08 eV (23%). The other methods' errors in the energies were 9% in rev-vdW-DF2, 17% in RPBE-D3, 24% in HSE06-D3 and 19% in ωB97M-V. None of those adsorbates had Co, so this case counts as unchecked. In 76 adsorptions of molecules on silicon and, less often, its oxide and nitride, mostly weak ones, the mean differences from our values corrected to CCSD(T) were 8% (0.05 eV) for r²SCAN+rVV10, 10% for rev-vdW-DF2, 12% for ωB97M-V, 15% for RPBE-D3 and 17% for HSE06-D3. In 70 random cases, two searches that were at least as thorough as this one differed by over 0.05 eV in five (by up to 1.2 eV, or about 50%), and in a sixth only one of them found a minimum with the molecule whole. So a lower structure is missed in a few per cent or more. In 25 cases, 1.3 to 2 times the area moved the energy by 0.02 eV on average (1%), and 0.19 at most. In 27 cases on nine crystalline faces, a slab half as thick again moved it by 0.01 eV on average (1%) and 0.08 at most, but on rutile TiO₂(110) the thickness moved it by up to 0.3 eV (12%).", "adsorption_energy_eV": {"r²SCAN+rVV10": -1.15, "rev-vdW-DF2": -0.83, "RPBE-D3": -0.46, "HSE06-D3": -1.36, "ωB97M-V": -0.99}, "agreement": "The 5 functionals agree on the sign. They span 0.90 eV, or 78% of r²SCAN+rVV10's value.", "log10_of_the_desorption_rate_per_s": {"about": "Only an estimate, which takes the binding energy for the barrier. Its prefactor of 1e16 per second is assumed, and could be off by two or three powers of ten. Each 0.1 eV of error in the energy is about another, and r²SCAN+rVV10 mostly binds too strongly, so the true rate is probably higher, and may lie outside the range. A reaction may come first.", "150 °C": {"r²SCAN+rVV10": 2, "range_over_the_functionals": [0, 11]}, "300 °C": {"r²SCAN+rVV10": 6, "range_over_the_functionals": [4, 12]}}, "in_r²SCAN+rVV10": {"geometry": {"about": "A bond here is a distance within 0.4 Å of the sum of two covalent radii, or 0.3 Å with H.", "binding": "2 of its O are each bonded to 1 La of the surface; its Co is bonded to 1 La of the surface; 1 of its C is bonded to 1 O of the surface.", "bonds_to_the_surface": {"adsorbate O (which had bonds to 1 C) to surface La (which had bonds to 6 O)": {"ang": [2.5, 2.75], "bond_index_ICOBI": [0.38, 0.19]}, "adsorbate Co (which had bonds to 7 C) to surface La (which had bonds to 6 O)": {"ang": [3.22], "bond_index_ICOBI": [0.24]}, "adsorbate C (which had bonds to 1 Co and 1 O) to surface O (which had bonds to 3 La)": {"ang": [1.37], "bond_index_ICOBI": [1.05]}}, "height_of_its_lowest_C_over_the_outermost_O_ang": 1.58, "its_most_changed_bonds_free_and_adsorbed_ang": {"Co–C": [[1.714, 1.853], [2.052, 2.109], [1.716, 1.681], [2.087, 2.06]], "C–O": [[1.15, 1.257], [1.15, 1.174]], "C–C": [[1.437, 1.408], [1.405, 1.434], [1.441, 1.419], [1.415, 1.423]]}, "angles_free_and_adsorbed_deg": {"at its bonded C": [[179.8], [125.4]]}, "largest_move_in_the_slab_but_for_H_ang": {"O": 0.4}, "shortest_distance_to_its_periodic_images_ang": 6.28}, "parts_of_the_energy_eV": {"straining_the_slab": 0.97, "straining_the_adsorbate": 1.69, "between_its_periodic_images_without_the_slab": -0.01, "joining_the_two_in_those_shapes": -3.8}, "rVV10's_term_within_the_whole_eV": -0.53, "bader_charges_e": {"net_on_the_adsorbate's_atoms": -0.21, "at_its_closest_bonds_before_and_after": {"adsorbate Co (which had bonds to 7 C)": [0.67, 0.58], "adsorbate C (which had bonds to 1 Co and 1 O)": [0.97, 1.22], "surface O (which had bonds to 3 La)": [-1.38, -1.31], "adsorbate O (which had bonds to 1 C)": [-1.19, -1.26]}}, "dipole_of_the_free_adsorbate_debye": 3.1, "shift_of_the_vacuum_level_on_adsorption_eV": 0.41, "other_relaxed_structures": [{"binding": "2 of its O are each bonded to 1 La of the surface; its Co is bonded to 1 La of the surface; 1 of its C is bonded to 1 La and 1 O of the surface.", "closest_bonds": ["adsorbate O (which had bonds to 1 C) to surface La (which had bonds to 6 O), 2.50 Å", "adsorbate Co (which had bonds to 7 C) to surface La (which had bonds to 6 O), 3.17 Å"], "energy_from_the_same_zero_eV": -1.05}], "structure": {"about": "In Å, from the slab's nearest atom, with z along the outward normal.", "cell_ang": [[11.786, 0.0, 0.0], [-5.893, 10.207, 0.0], [0.0, 0.0, 31.0]], "adsorbate": ["Co -1.42 -0.94 2.24", "C -2.76 -1.71 3.64", "C -2.40 -2.72 2.70", "C -1.00 -2.88 2.77", "C -0.49 -1.99 3.77", "C -1.58 -1.28 4.31", "H -3.76 -1.32 3.80", "H -3.08 -3.26 2.05", "H -0.40 -3.54 2.17", "H 0.55 -1.86 4.02", "H -1.52 -0.51 5.06", "C -2.24 0.47 1.80", "O -2.85 1.45 1.58", "C 0.09 -0.66 1.20", "O 1.23 -1.12 1.44"], "nearest_atoms_of_the_slab": ["O 0.00 0.00 0.00", "La 2.11 -1.31 -0.89", "La -3.82 2.16 -0.89", "O -1.88 -3.63 -0.43", "O -1.84 3.33 -0.47", "O -3.90 -0.17 -0.72", "La -1.95 -1.37 -0.91", "O 2.06 -3.60 -0.47", "La 0.10 -4.73 -0.99", "La -3.85 -4.71 -0.98", "O 4.05 -0.15 -0.39", "O -5.79 -3.55 -0.33", "La 0.10 2.23 -1.03", "O 0.06 -2.24 -2.35"]}}, "orbital_levels_from_the_vacuum_eV": {"about": "A thin slab's edges differ from a thick crystal's, and may be those of either face. An empty level within 1.2 eV of the vacuum is left out.", "r²SCAN+rVV10": {"clean_slab_over_the_whole_zone": {"highest_filled": -5.74, "lowest_empty": -1.34}, "free_adsorbate": {"highest_filled": -5.24, "lowest_empty": -2.22}, "clean_slab_on_the_mesh": {"highest_filled": -5.81, "lowest_empty": -1.34}, "with_the_adsorbate_on_the_mesh": {"highest_filled": -4.8, "lowest_empty": -1.79, "shares_of_those_on_the_adsorbate": [0.91, 0.16]}}, "HSE06": {"clean_slab_over_the_whole_zone": {"highest_filled": -6.36}, "free_adsorbate": {"highest_filled": -5.78, "lowest_empty": -1.35}, "clean_slab_on_the_mesh": {"highest_filled": -6.44}, "with_the_adsorbate_on_the_mesh": {"highest_filled": -5.34, "lowest_empty": -1.5, "shares_of_those_on_the_adsorbate": [0.92, 0.01]}}}, "runs_below": "They are those on the slab with its adsorbate, and any that ran out of memory. The references' had like inputs, and are left out with their warnings. The first steps were stopped after six on purpose, which the DFT code can call a failure.", "run_times": ["relaxations with a learned potential, and not DFT (105 atoms): 37 s on one shared H100.", "search for poses with the learned potential PET-MAD-S 1.6.0 and D3, 2 runs (105 atoms): 1,475 to 2,943 s each on 16 vCPUs (AMD EPYC).", "r²SCAN+rVV10 first steps from several poses in the DFT code, 4 runs (105 atoms): 273 to 623 s each on 8 vCPUs (AMD EPYC, Intel Xeon).", "r²SCAN+rVV10 relaxation, 5 runs (105 atoms): 244 to 810 s each on 8 vCPUs (AMD EPYC, Intel Xeon).", "r²SCAN+rVV10 single point, 2 runs (105 atoms): 686 to 751 s each on 8 vCPUs (Intel Xeon).", "rev-vdW-DF2 and RPBE single points (105 atoms): 104 s on 8 vCPUs (Intel Xeon).", "HSE06 single point (105 atoms): 832 s on 8 vCPUs (Intel Xeon).", "run in the DFT code that needed more memory: 1,000 s on 8 vCPUs (Intel Xeon).", "ωB97M-V single point (105 atoms): 754 s on 16 vCPUs (AMD EPYC)."]}